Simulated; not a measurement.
{"formula": "V2CoPd6", "space_group": "Fmmm", "property": "orbital make-up of the electronic states", "method": {"name": "r²SCAN, with Löwdin's projections of the states", "program": "our DFT code", "known_error": "In our tests on 61 crystals, our DFT code and VASP agreed within 0.05 eV on a centre and 1 point on a share nine times in ten, but another choice of orbitals often changes a share by 10 to 60% of itself, and typically moves a centre by 0.1 eV, or by 0.3 for an early metal's d and 0.7 for a metal's p."}, "notes": ["Our DFT code projects the states on free atoms' orbitals, made orthogonal by Löwdin's method, and our own script averages over energy, so counts and shares are approximate.", "A shell's centre is the mean energy of the middle 80% of its filled states, over all its element's atoms, and its marks are the means around their 10% and 90% points. Its count includes its share of the bonds, so a formally empty shell has one too.", "Energies are from the Fermi level, and states are counted down to −12 eV, or −17 for V 3d. A shell may have gaps between its marks, so its centre is a mean and needn't be a level. Weight in a distant band can pull a mark far out, and the centre too.", "Densities of states are of both spins, and are converged to about 5%, except beside narrow peaks and in dips. Those at the Fermi level are averaged over about 0.1 eV, so beside a steep edge they take in its tail.", "The rest of the states lies in shells that aren't named, such as most elements' outer s, or in no orbital, as between the atoms. Most metals' empty p shells aren't projected on, so their neighbours' counts and shares take in part of that weight.", "The remaining notes are on the crystal's structure and ground state.", "r²SCAN puts the magnetic metals Cr, Fe and Co too low in energy beside many of their compounds, so one that has been made can seem unstable, most of all where that element is among its competing phases.", "r²SCAN can give a metal moments that are too large, or that the real one lacks, and can choose the wrong order."], "caution": "The crystal's structure or ground state is in some doubt; see the notes after the results.", "values": {"filled_shells": {"V 3d": {"electrons_per_atom": 3.7, "centre_eV": -2.27, "lower_mark_eV": -4.9, "upper_mark_eV": -0.3}, "Co 3d": {"electrons_per_atom": 7.6, "centre_eV": -2.76, "lower_mark_eV": -4.8, "upper_mark_eV": -0.8}, "Pd 4d": {"electrons_per_atom": 9.3, "centre_eV": -3.32, "lower_mark_eV": -5.2, "upper_mark_eV": -1.4}}, "states_at_the_fermi_level_per_eV_per_atom": 0.67, "mean_states_per_eV_per_atom_in_ranges_from_the_fermi_level": {"−1.5 to 0 eV": 0.88, "−0.3 to 0 eV": 0.64, "0 to 0.3 eV": 0.8, "0 to 1.5 eV": 0.95}, "shares_at_the_fermi_level_percent": {"V 3d": 39, "Pd 4d": 32, "Co 3d": 15, "the rest": 14}, "states_at_the_fermi_level_per_eV_per_atom_of_its_element": {"V 3d": 1.18, "Co 3d": 0.91, "Pd 4d": 0.33}}, "structure": {"cell": {"a": 3.885, "b": 11.287, "c": 11.687}, "sites": [["V", "8i", 0, 0, 0.3405], ["Co", "4a", 0, 0, 0], ["Pd", "8h", 0, 0.3406, 0], ["Pd", "16m", 0, 0.1565, 0.1674]], "relaxed_in": "r²SCAN", "starting_structure": "a calculated one from the Alexandria database"}, "ground_state": {"method": "r²SCAN", "program": "our DFT code", "energy_above_hull_meV_per_atom": 23, "magnetic_order": "ferrimagnetic", "kind_of_order_is_decided_in_this_method": false}, "notes_on_the_results": {"notes": ["Within 1.5 eV of the Fermi level the density of states, per eV and atom and averaged over about 0.1 eV, is highest (1.56) at the lower end of that range. Within 1.5 eV of the Fermi level it is lowest (0.57) at +1.40 eV.", "The remaining notes are on the crystal's structure and ground state.", "The magnetic order is undecided, since the lowest states are too close to rank with confidence."]}, "run_times": {"this_property": ["Our DFT code, r²SCAN single point with density of states (9 atoms, 10×10×10 k-mesh, 19×19×19 k-mesh for the density of states, spin-polarised): 2.6 min on 16 vCPUs (AMD EPYC)."]}}